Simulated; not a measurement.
{"formula": "CuIn3P2Te2", "space_group": "P-4m2", "property": "lattice thermal conductivity", "of": {"temperature_K": 300}, "method": {"name": "the phonons' Boltzmann equation with three-phonon, four-phonon and isotope scattering, and wave-like tunnelling between branches, on forces from r²SCAN+rVV10", "program": "The DFT code, phono3py 4.13 and FourPhonon 1.3, with our own scripts for the force constants", "known_error": "In our test of r²SCAN near 300 K on 44 crystals that are bonded in three dimensions, it lay typically 13% above single crystals' measured values and 50% above polycrystals', and one in ten was off by a factor of 2."}, "notes": ["The crystal is taken as perfectly ordered, and any mixing of its elements on one kind of site, as in a solid solution, would usually lower the conductivity, and greatly if their masses differ widely.", "The conductivity is a mean over directions, for the perfect lattice as it is at 0 K, whether or not that survives to this temperature.", "The force constants were fitted to the forces in 140 randomly displaced supercells, with Born charges found by perturbation theory with r²SCAN.", "The strongest bonds set the cubic forces' share, which says little of a loosely held atom.", "The carriers' medians are weighted by the heat that each mode carries, and that of the free path needn't be the product of the other two. These medians follow whichever modes still carry the heat, so more scattering can raise them.", "Branches are counted from the lowest at each wavevector.", "The phonons' mesh has 1,445 wavevectors, and a listed mode's share of the heat is that of all its equivalent wavevectors together. The modes nearest Γ also stand for the longer waves that the mesh misses, so their shares, and those of the lowest frequencies, depend on the mesh. The four-phonon rates are sampled at random, so the lifetime and share of a mode that is scattered mostly that way can be far off.", "The grains' walls are taken to scatter every phonon. The values by axis within one grain have the bulk crystal's tunnelling.", "An element's sites are numbered in the order in which the structure lists them.", "Wavevectors q are in the reciprocal axes of the conventional cell.", "The values leave out spin–orbit coupling.", "The remaining notes are on the crystal's structure and ground state.", "The ground state's two gaps alone don't show whether spin–orbit coupling has inverted the bands.", "r²SCAN+rVV10 puts Cu's and Ag's filled d levels too high, so such a compound's gap is typically 0.6 to 1.1 eV too narrow, and can close.", "With spin–orbit coupling a gap in r²SCAN+rVV10 is usually too narrow, unless the bands are inverted, so it needn't be nearer the real one than the gap without."], "values": {"conductivity_W_per_m_K": 11, "conductivity_by_axis_W_per_m_K": {"a": 12, "b": 12, "c": 7.8}, "isotopically_pure_conductivity_W_per_m_K": 11, "conductivity_in_100_nm_grains_W_per_m_K": 4.9, "conductivity_by_axis_within_one_100_nm_grain_W_per_m_K": {"a": 5.9, "b": 5.9, "c": 2.9}, "frequency_below_which_heat_is_carried_in_100_nm_grains_cm-1": {"50%": 55, "90%": 99}, "percent_of_heat_by_the_lowest_three_branches_in_100_nm_grains": 39, "lattice_thermal_diffusivity_mm2_per_s": 7.7, "isochoric_heat_capacity_MJ_per_m3_K": 1.41, "heat_carriers": {"median_free_path_nm": 100, "median_speed_km_per_s": 1.9, "median_lifetime_ps": 55, "percent_of_heat_capacity_that_carries_half_the_heat": 1.5}, "frequency_below_which_heat_is_carried_cm-1": {"50%": 39, "90%": 81}, "percent_of_heat_by_frequency_cm-1": {"0 to 10": 2, "10 to 20": 19, "20 to 30": 17, "30 to 40": 12, "40 to 50": 14, "50 to 60": 9, "60 to 70": 8, "70 to 80": 7, "80 to 90": 4, "90 to 100": 2, "over 100": 5}, "percent_of_heat_by_branch": {"1": 23, "2": 22, "3": 17, "4": 7, "5": 6, "6": 3, "7 to 24": 23}, "modes_that_carry_the_most_heat": [{"branch": 3, "at": "q = (1/17, 0, 0)", "equivalent_wavevectors": 4, "frequency_cm-1": 20, "speed_km_per_s": 4.2, "lifetime_ps": 320, "percent_of_heat": 4.6}, {"branch": 2, "at": "q = (1/17, 0, 0)", "equivalent_wavevectors": 4, "frequency_cm-1": 12, "speed_km_per_s": 2.6, "lifetime_ps": 480, "percent_of_heat": 2.6}, {"branch": 1, "at": "q = (1/17, 0, 0)", "equivalent_wavevectors": 4, "frequency_cm-1": 8, "speed_km_per_s": 1.7, "lifetime_ps": 1000, "percent_of_heat": 2.4}, {"branch": 2, "at": "q = (1/17, 0, 1/5)", "equivalent_wavevectors": 8, "frequency_cm-1": 15, "speed_km_per_s": 2.1, "lifetime_ps": 320, "percent_of_heat": 2.2}, {"branch": 3, "at": "q = (1/17, 0, 1/5)", "equivalent_wavevectors": 8, "frequency_cm-1": 31, "speed_km_per_s": 4.2, "lifetime_ps": 79, "percent_of_heat": 2.2}, {"branch": 1, "at": "q = (1/17, 0, 1/5)", "equivalent_wavevectors": 8, "frequency_cm-1": 14, "speed_km_per_s": 2.0, "lifetime_ps": 340, "percent_of_heat": 2.1}, {"branch": 1, "at": "q = (2/17, 1/17, 1/5)", "equivalent_wavevectors": 16, "frequency_cm-1": 22, "speed_km_per_s": 2.0, "lifetime_ps": 210, "percent_of_heat": 2.0}, {"branch": 3, "at": "q = (0, 0, 1/5)", "equivalent_wavevectors": 2, "frequency_cm-1": 22, "speed_km_per_s": 3.9, "lifetime_ps": 220, "percent_of_heat": 1.7}], "heat_capacity_weighted_anharmonic_linewidth_percent_of_frequency": 0.79, "cubic_forces_at_classical_thermal_displacements_percent_of_harmonic": 19, "four_phonon_percent_of_heat_carrying_phonons_scattering": 19, "tunnelling_percent_of_conductivity": 0}, "structure": {"cell": {"a": 4.262, "c": 12.137}, "sites": [["Cu", "1a", 0, 0, 0], ["In", "1d", 0, 0, 0.5], ["In", "2f", 0.5, 0.5, 0.2639], ["P", "2g", 0, 0.5, 0.3817], ["Te", "2g", 0, 0.5, 0.8845]], "relaxed_in": "r²SCAN+rVV10", "starting_structure": "a calculated one, made by putting other elements into a structure from the Materials Project or the Crystallography Open Database and relaxing it with the learned potential PET-OMat"}, "ground_state": {"method": "r²SCAN+rVV10", "program": "dft", "energy_above_hull_meV_per_atom": 12, "magnetic_order": "none"}, "notes_on_the_results": {"notes": ["The conductivity would be 29% higher without four-phonon scattering, and 2% lower in the relaxation-time approximation.", "Our own correction for the longest sound waves, which phono3py's mesh samples poorly, gives 11% of the conductivity.", "By the fitted force constants, the lowest optical mode at Γ is 43 cm⁻¹, moving the atoms mostly perpendicular to c, with 39% of its kinetic energy on Te, 29% on In (21% on In2) and 27% on Cu; and the lowest mode of the waves that double the cell, at Z, is 28 cm⁻¹, moving the atoms mostly perpendicular to c, with 44% of its kinetic energy on Te, 40% on In (29% on In2 and 10% on In1) and 12% on Cu. Under 40 cm⁻¹ the fit can be off by tens of cm⁻¹, and can hide a weak instability.", "A separate calculation of its harmonic spectrum, by frozen waves, found no imaginary mode at its own wavevectors."]}, "run_times": {"this_property": ["Drawing of randomly displaced supercells: 1 s on 4 vCPUs (AMD EPYC).", "r²SCAN+rVV10 single point, 144 runs: from 11 s (24 atoms, 24 k-points) to 54 s (40 atoms, 48 k-points) on 16 vCPUs (AMD EPYC), summing to 54 min.", "r²SCAN DFPT permittivity and Born charges with their ground state (8 atoms, 243 k-points, 1,944-point k-mesh for the density and further k-points of its own for the field's response): 49 s on 16 vCPUs (AMD EPYC).", "phono3py and FourPhonon, phonon Boltzmann transport with three-phonon scattering and randomly sampled four-phonon processes, after a fit of force constants to given forces (8 atoms, 1,445 three-phonon q-points): 2.5 min on 16 vCPUs (AMD EPYC).", "Together these used 15 vCPU-hours."]}}